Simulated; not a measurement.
{"formula": "KEu2I5", "space_group": "P2_1/c", "property": "electric field gradients and quadrupole couplings", "method": {"name": "r²SCAN+rVV10", "program": "dft", "known_error": "In our tests on 74 crystals, none a known magnet or with a U, 83 quadrupole couplings lay typically 10% from the measured ones, but small ones can be far off, and in four salts with nearly degenerate d orbitals Fe's Mössbauer splittings were mostly 1.6 to 3 times too large."}, "notes": ["The gradients are for atoms at rest. Vzz is the tensor's principal value of largest size. A coupling is the size of eQVzz/h, for the isotope's tabulated quadrupole moment Q (Stone, IAEA, INDC(NDS)-0833, 2021). A site's number counts its element's sites in the structure's order.", "Spin–orbit coupling is left out, which can move the gradients at and beside Eu and I. In our tests it moved some heavy elements' by next to nothing, and Bi's in Bi₂Se₃ by over half.", "We haven't compared a gradient at Eu with measurement, so the known error doesn't cover it.", "The gradients are those of the magnetic state, whose order, uneven filling of the orbitals or slight distortion can give a site a gradient or an asymmetry that the structure's symmetry forbids. Where it makes a site's atoms differ, the largest is given. An NQR line leaves out the hyperfine field of that order, which would split it.", "The remaining notes are on the crystal's structure and ground state.", "r²SCAN can make the volume of a compound of divalent Eu 5% too small.", "r²SCAN puts europium's filled 4f states too high, so the real gap may be much wider than r²SCAN's.", "With spin–orbit coupling a gap in r²SCAN+rVV10 is usually too narrow, so it needn't be nearer the real one than the gap without.", "r²SCAN+rVV10 can choose the wrong magnetic order, or give one to a crystal that really has none."], "caution": "Some of these results are doubtful; see the notes after them.", "structure": {"cell": {"a": 9.832, "b": 8.87, "c": 14.114, "beta": 89.97}, "sites": [["K", "4e", 0.0055, 0.0461, 0.1709], ["Eu", "4e", 0.2494, 0.5768, 0.0057], ["Eu", "4e", 0.4972, 0.5267, 0.32], ["I", "4e", 0.0407, 0.1744, 0.4119], ["I", "4e", 0.2652, 0.6901, 0.7817], ["I", "4e", 0.2762, 0.1662, 0.6824], ["I", "4e", 0.2783, 0.5401, 0.5019], ["I", "4e", 0.4578, 0.1634, 0.402]], "relaxed_in": "r²SCAN+rVV10", "starting_structure": "a calculated one from the Materials Project"}, "values": {"sites": {"K": {"Vzz_1e21_V_per_m2": -0.77, "asymmetry": 0.92, "isotope": "39K", "quadrupole_coupling_size_MHz": 1.12, "highest_NQR_line_MHz": 0.634}, "Eu1": {"Vzz_1e21_V_per_m2": -4.04, "asymmetry": 0.89, "isotope": "151Eu", "quadrupole_coupling_size_MHz": 88.2, "highest_NQR_line_MHz": 23.8}, "Eu2": {"Vzz_1e21_V_per_m2": 3.57, "asymmetry": 0.64, "isotope": "151Eu", "quadrupole_coupling_size_MHz": 77.9, "highest_NQR_line_MHz": 21.9}, "I1": {"Vzz_1e21_V_per_m2": 4.27, "asymmetry": 0.85, "Vzz_axis": "at 60° to its shortest bond (to Eu)", "isotope": "127I", "quadrupole_coupling_size_MHz": 71.0, "highest_NQR_line_MHz": 19.2}, "I2": {"Vzz_1e21_V_per_m2": -5.05, "asymmetry": 0.86, "Vzz_axis": "at 26° to its shortest bond (to Eu)", "isotope": "127I", "quadrupole_coupling_size_MHz": 84.0, "highest_NQR_line_MHz": 22.7}, "I3": {"Vzz_1e21_V_per_m2": -8.47, "asymmetry": 0.59, "Vzz_axis": "at 40° to its shortest bond (to Eu)", "isotope": "127I", "quadrupole_coupling_size_MHz": 141, "highest_NQR_line_MHz": 39.9}, "I4": {"Vzz_1e21_V_per_m2": -8.16, "asymmetry": 0.08, "Vzz_axis": "at 88° to its shortest bond (to Eu)", "isotope": "127I", "quadrupole_coupling_size_MHz": 136, "highest_NQR_line_MHz": 40.7}, "I5": {"Vzz_1e21_V_per_m2": 6.97, "asymmetry": 0.47, "Vzz_axis": "at 78° to its shortest bond (to Eu)", "isotope": "127I", "quadrupole_coupling_size_MHz": 116, "highest_NQR_line_MHz": 33.5}}}, "ground_state": {"method": "r²SCAN+rVV10", "program": "dft", "energy_above_hull_meV_per_atom": 0, "magnetic_order": "ferromagnetic", "kind_of_order_is_decided_in_this_method": false}, "notes_on_the_results": {"notes": ["By Löwdin's projections, I3's p orbital along the axis of Vzz holds 1.83 electrons, and the two across it 1.79 each on average; I4's p orbital along the axis of Vzz holds 1.83 electrons, and the two across it 1.80 each on average; I5's p orbital along the axis of Vzz holds 1.74 electrons, and the two across it 1.78 each on average. These counts move charge from anions to cations, so they compare only between sites with like neighbours, and to about 0.03 electron. In our tests an imbalance of under 0.2 electron followed the gradient poorly.", "Where the asymmetry is near 1, Vzz's sign and axis say little.", "The remaining notes are on the crystal's structure and ground state.", "The magnetic order is undecided, since the lowest states are too close to rank with confidence.", "The gap depends on the order: in r²SCAN+rVV10 and on the same k-points, another state, with opposed spins and no net moment, has a gap that is 0.06 eV wider.", "The ground state's band edges weren't searched for again with spin–orbit coupling, so its gap with that may be too wide."]}, "run_times": {"this_property": ["r²SCAN+rVV10 single point with electric field gradients (32 atoms, 48 k-points, spin-polarised): 4.8 min on 16 vCPUs (AMD EPYC).", "r²SCAN+rVV10 single point (32 atoms, 48 k-points, spin-polarised): 12 min on 16 vCPUs (Intel Xeon).", "Together these used 4.4 vCPU-hours."]}}